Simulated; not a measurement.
{"formula": "Cs2NaP7", "space_group": "P2_1/c", "property": "relaxed structure and formation energy", "method": {"name": "r²SCAN+rVV10", "program": "dft"}, "notes": ["A learned potential took the relaxation's first steps, and DFT finished it. No distortion of lower symmetry was looked for, except any that an order of spins or orbitals brings, so the crystal may be unstable against one.", "The hull is built from a list of measured and predicted phases of these elements, in the same method. Most of those were relaxed by a learned potential and then loosely by DFT, which in a few left the potential's cell as it was.", "A label such as Cs1 counts that element's sites, in the structure's order.", "The formation energy is relative to bcc Cs, bcc Na and black P (measured enthalpies usually start from red P or else from white P, which lies higher).", "Our list of phases has no other structure of this formula, so none was compared.", "The gap in r²SCAN+rVV10 is typically 20 to 30% too narrow, by our tests."], "structure": {"cell": {"a": 11.186, "b": 10.517, "c": 9.844, "beta": 90.3}, "sites": [["Cs", "4e", 0.0101, 0.2073, 0.4665], ["Cs", "4e", 0.2643, 0.009, 0.8441], ["Na", "4e", 0.4694, 0.7092, 0.9478], ["P", "4e", 0.1026, -0.0028, 0.1843], ["P", "4e", 0.2168, 0.6448, 0.784], ["P", "4e", 0.2211, 0.1558, 0.1958], ["P", "4e", 0.261, 0.5467, 0.9754], ["P", "4e", 0.3279, 0.1256, 0.3919], ["P", "4e", 0.3843, 0.6288, 0.6721], ["P", "4e", 0.4089, 0.0718, 0.1907]], "relaxed_in": "r²SCAN+rVV10", "before_relaxation": {"source": "a guess, made by putting other elements into another crystal's structure, and relaxing or resizing it with learned potentials", "space_group": "P2_1/c", "cell": {"a": 11.4, "b": 10.671, "c": 9.919, "beta": 90.11}, "sites": [["Cs", "4e", 0.0099, 0.2075, 0.4681], ["Cs", "4e", 0.2698, 0.012, 0.8448], ["Na", "4e", 0.4664, 0.7096, 0.9517], ["P", "4e", 0.1066, 0.003, 0.1848], ["P", "4e", 0.2153, 0.6388, 0.7836], ["P", "4e", 0.2249, 0.1576, 0.1961], ["P", "4e", 0.2586, 0.5441, 0.974], ["P", "4e", 0.3289, 0.1244, 0.392], ["P", "4e", 0.3816, 0.6269, 0.6746], ["P", "4e", 0.4095, 0.0706, 0.1934]]}}, "values": {"formation_energy_eV_per_atom": -0.517, "energy_above_hull_meV_per_atom": 0, "cohesive_energy_eV_per_atom": 3.27, "band_gap_eV": 2.38, "gap_is_direct": false, "least_direct_gap_eV": 2.41, "density_g_per_cm3": 2.9, "volume_Å3_per_atom": 28.95, "magnetic_order": "none", "dimensions_of_bonding": 3, "is_polar": false, "nearest_neighbours_Å": {"P–P": 2.13, "Na–P": 2.89, "Cs–P": 3.52}, "neighbours": {"Cs1": "11 P at 3.52 to 4.25 Å [1 more P at 4.73 Å]", "Cs2": "11 P at 3.68 to 4.13 Å and 1 Na at 4.03 Å [3 more P at 4.55 to 4.68 Å]", "Na": "5 P at 2.89 to 3.01 Å [1 more P at 3.32 Å]", "P1": "2 P at 2.13 and 2.19 Å (99° apart) and 6 Cs at 3.62 to 4.25 Å", "P2": "3 P (2 at 2.19 and 1 at 2.20 Å) and 3 Cs (1 at 3.60, 1 at 3.86 and 1 at 3.91 Å)", "P3": "3 P (1 at 2.13, 1 at 2.28 and 1 at 2.29 Å) and 4 Cs at 3.56 to 3.85 Å", "P4": "2 P at 2.13 and 2.20 Å (98° apart), 1 Na at 2.90 Å and 3 Cs (1 at 3.52, 1 at 3.68 and 1 at 3.88 Å)", "P5 and P7": "3 P at 2.13 to 2.29 Å, 1 Na at 2.89 to 3.01 Å and 2 Cs at 3.73 to 3.94 Å", "P6": "2 P at 2.13 and 2.19 Å (98° apart), 2 Na at 2.95 and 2.99 Å and 2 Cs at 3.78 and 4.13 Å"}, "lowest_mixture_of_other_formulas": [{"formula": "Cs3P7", "space_group": "P4_1", "share_of_atoms": 0.667, "formation_energy_eV_per_atom": -0.55, "structure_is_from": "the Materials Project"}, {"formula": "Na3P7", "space_group": "P2_12_12_1", "share_of_atoms": 0.333, "formation_energy_eV_per_atom": -0.385, "structure_is_by_analogy": true}], "energy_above_that_mixture_meV_per_atom": -22}, "notes_on_the_results": {"notes": ["Through its 5 P, Na shares corners with 2 Na (Na–P–Na 114°). That count leaves out Cs.", "The relaxed crystal is itself among the listed phases, one built by analogy with a form of Cs₂NaAs₇.", "No moments survive from a start with parallel spins.", "The band gap is indirect, from Γ to a point near k = (0.15, 0, −0.15). At their nearest, the two edges' k-points lie 0.13 Å⁻¹ apart. The least direct gap lies at a point near k = (0.13, 0, −0.08). Here k is in the reciprocal axes of the conventional cell."], "on_the_method": {"known_error": "On compounds with a large volume per atom in our tests, it missed measured formation enthalpies by 0.06 eV per atom and volumes by 1.7% on average. Its competing phases and elements may have used any of our builds. Put on one zero, their energies agreed within 0.13 meV per atom in nine of ten, but about one magnetic run in fifty ended in another state."}}, "run_times": {"relaxation_and_ground_state": ["The learned potential PET-MAD, first guess at the structure, which DFT may not use (40 atoms): 11 s on 4 vCPUs (AMD EPYC).", "r²SCAN+rVV10 single point, 2 runs (40 atoms): 16 s (8 k-points, spin-polarised) and 18 s (36 k-points) on 16 vCPUs (Intel Xeon).", "r²SCAN+rVV10 relaxation (40 atoms, 8 k-points, 8 steps): 30 s on 16 vCPUs (Intel Xeon).", "r²SCAN+rVV10 single point with band energies, 4 runs (40 atoms, 8 k-points): from 17 s (bands at 10 k-points) to 66 s (bands at 57 k-points) on 16 vCPUs (Intel Xeon), summing to 2.3 min.", "Together these used 55 vCPU-minutes."]}}